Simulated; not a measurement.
{"step": "HCOOH* + Cl* → HCOO* + HCl*", "covered_by": "Cl*, 9 in the cell, or 8.0 a nm²", "face": "Mo(110)", "about": "Part of a network of reactions for the thermal atomic layer deposition of Mo on itself. The slab was cut from the crystal at rev-vdW-DF2's lattice (a = 3.149 Å), and is 6.7 Å thick, with its lowest 50% of atoms held. In rev-vdW-DF2's tests of this slab with Cl, CO and an adatom, a finer k-mesh than the energies' moved an energy of adsorption by up to 0.03 eV (1.5%), a wider cell (where the site was the same) by 0.02 eV (0.8%), and more held layers by 0.02 eV (0.9%), where the percentages are of those energies' mean size. ", "method": "Plane-wave PAW DFT in our DFT code. rev-vdW-DF2 made the structures and vibrations, from starts that learned potentials proposed, and r²SCAN+rVV10, optB88-vdW and RPBE are single points on those structures. optB88-vdW is close kin to rev-vdW-DF2, so their agreement shows little. RPBE has no dispersion, so it binds large fragments too weakly, to the slab and to each other. A star marks what is adsorbed. Energies are electronic, with no zero-point energy unless they say so. PET-MAD ran with D3 dispersion. The slab is Mo64, with its lowest 32 atoms held, in a cell of 1.12 nm² by 25 Å, with a dipole correction. Its k-mesh is 2×2 shifted for structures and 3×3 for energies, which are extrapolated from a Gaussian smearing of 0.2 eV. Each energy had a search for lower electronic states. rev-vdW-DF2's also tested for a magnet, and the other methods have spin only where it found one. In a bond or a structure the slab's atoms are marked (s) and the layer's (l), and z is from the slab's highest atom under the layer alone. Atoms count as bonded within 1.22 times the sum of their covalent radii plus 0.1 Å, and hollows of different stacking aren't told apart. Wavenumbers are with the slab held still, so by the reduced mass the stretch of a bond to one of its atoms is too low, by up to about half where that atom is much the lighter. The layer is held still too, so the stretch of a heavy atom's bond to one of its light atoms can be several times too low. The layer's copies are spectators, and whatever the equation names is added to them. Every structure has that same count, which stay whole on the slab but are arranged anew, and its energy is taken against the layer alone, as its own search arranged it, which needn't be the lowest way. What is added can squeeze the spectators into the rest of a small cell, which can cost more than on a wide face at this coverage. Only a metal atom that is added, bare or in a complex, may bond to spectators, and not if one of its ligands is their like. Any other bond to one counts as another species, and so as another step. Whether such a layer would form, or last at a process's temperature, isn't tested here. Each reactant and product is at its lowest found, in a cell of its own with the whole layer.", "the_layer_alone_in_rev-vdW-DF2": {"copies_by_their_bonds": {"Cl to 3 Mo": 8, "Cl to 4 Mo": 1}}, "search": "The learned potential PET-MAD began 18 scans and 40 guesses with the bonds half made, tried tops in 64 further arrangements of the spectators, and refined the lowest. Another search began from a low pose of HCOOH* that DFT had relaxed. DFT tried only the lowest few paths, and a lower one may exist. Moves between sites, of the spectators too, are taken to be faster than the step.", "known_errors": ["Against 15 barriers of small molecules on Ru, Rh, Ir and NiAl, derived from measurements (three are those of functionals that match molecular beams, one of them RPBE), the mean absolute error was 0.41 eV (46% of the mean size) in rev-vdW-DF2, 0.50 (55%) in r²SCAN+rVV10, 0.35 (39%) in optB88-vdW and 0.16 (18%) in RPBE. On average rev-vdW-DF2 put the 7 from the gas 0.56 eV (77%) too low, the 5 splittings on the surface 0.29 eV (31%) too low and the 3 recombinations 0.28 eV (22%) too high. In rev-vdW-DF2, 29 differences between them of over 0.2 eV (0.87 on average) were 58% off, and 86% had the right sign. So rev-vdW-DF2 missed our pass mark (0.2 eV and 25%, with differences under 50% off and 85% right in sign). RPBE met it. Trends between faces are barely tested. No measured case had a halogen, a precursor or a large ligand, or was on Mo or a silicide.", "That check is of clean faces. Among spectators only two values were checked, water's binding among O on Ru and CO's barrier to burning among O on Rh (with 0.44 of a layer, against the measured 0.5), and the mean absolute error was 0.18 eV (20% of the mean size) in rev-vdW-DF2, 0.33 (37%) in r²SCAN+rVV10, 0.18 (21%) in optB88-vdW and 0.27 (30%) in RPBE. These are too few for a pass.", "A lower arrangement may exist. A fragment that is no step's reactant has seldom had such a start.", "Of 161 random states and tops on covered faces, a search twice as long from another seed found one lower by over 0.1 eV for 29 (18%), by 1.12 eV at most, and only a higher one for 25. It found one for 1 of the 2 that had none.", "In 14 random cases with no spin in the narrower cells, VASP's r²SCAN+rVV10 gave the saddles' heights over their two ends within 0.008 eV of this program's on average (1.0% of their mean size), and 0.04 eV at worst."], "outcome": "The top is a saddle that was converged on DFT's forces, with a negative curvature along its mode. DFT relaxations from its two sides gave the structures before and after it. Those could stop at 0.05 eV/Å, so either may be a shelf and no true minimum.", "top_above_the_reactants_eV": {"covered": {"rev-vdW-DF2": 1.32, "r²SCAN+rVV10": 1.52, "optB88-vdW": 1.16, "RPBE": 0.66, "range": "0.86 eV, 74% of their mean size (0.36 eV without RPBE)"}, "clean": {"rev-vdW-DF2": 1.4, "r²SCAN+rVV10": 1.5, "optB88-vdW": 1.41, "RPBE": 1.37}}, "rise_of_the_top_from_the_clean_face_eV": {"rev-vdW-DF2": 2.17, "r²SCAN+rVV10": 2.32, "optB88-vdW": 2.11, "RPBE": 2.25, "range": "0.21 eV, 9% of their mean size (0.21 eV without RPBE)", "signs": "agree"}, "rates": {"about": "By transition-state theory, at kT/h over the highest in free energy of the top and the two sides, with no tunnelling, diffusion or count of equivalent paths. Where two fragments meet, a constant is per site, and is to be multiplied by both coverages. The adsorbate's atoms vibrate harmonically on a rigid slab, with imaginary modes and those under 50 cm⁻¹ raised to that, which understates the entropy of what is loosely bound. They leave out the layer's own vibrations and the entropy of its arrangements. The products apart have no energy here, so no rise to them is counted.", "°C": [200, 300, 400], "forward": {"rev-vdW-DF2_zero_point_change_to_the_top_eV": -0.14, "rev-vdW-DF2_prefactor_over_the_top_at_300_°C_per_s": "1.3e+14", "log10_rate_constant_per_s": {"rev-vdW-DF2": [1.4, 3.7, 5.3], "r²SCAN+rVV10": [-0.7, 1.9, 3.8], "optB88-vdW": [3.1, 5.1, 6.5], "RPBE": [8.5, 9.6, 10.3], "range": [9.2, 7.7, 6.5], "range_without_RPBE": [3.8, 3.2, 2.7]}}}, "in_rev-vdW-DF2": {"apart": {"HCOOH*": "O to 2 Mo; C to 3 Mo; O to 1 Mo", "Cl*": "Cl to 3 Mo", "HCl*": "it lies clear of the slab"}, "along_the_path": {"before": {"eV_against_the_top_on_the_structures_mesh": -0.52, "parting_O4–H5_Å": 1.0, "forming_H5–Cl6_Å": 2.77, "bonded": "O to 2 Mo; Cl to 3 Mo"}, "top": {"eV_against_the_top_on_the_structures_mesh": 0.0, "parting_O4–H5_Å": 1.32, "forming_H5–Cl6_Å": 1.46, "bonded": "O to 2 Mo"}, "after": {"eV_against_the_top_on_the_structures_mesh": -0.1, "parting_O4–H5_Å": 1.77, "forming_H5–Cl6_Å": 1.31, "bonded": "O to 2 Mo"}}, "at_the_top": {"bonds_to_the_slab_Å": {"O1–Mo(s)": [2.2, 2.21]}, "own_bonds_Å": {"O1–C2": 1.3, "C2–H3": 1.1, "C2–O4": 1.24, "H5–Cl6": 1.46}, "bader_charge_e": -0.73, "bader_charges_e": {"O1": -1.21, "C2": 1.56, "H3": 0.1, "O4": -1.11, "H5": 0.49, "Cl6": -0.55}, "work_function_eV": {"the_layer_alone": 4.59, "with_it": 5.19}, "wavenumbers_cm-1": "95i 67 69 107 171 199 245 282 320 706 811 896 964 1025 1264 1373 1665 3008", "to_the_nearest_spectators_Å": ["H3–Cl(l) 2.47", "Cl6–Cl(l) 3.12", "O1–Cl(l) 3.14"], "structure_Å": "O1 0.00 0.00 1.52; C2 0.15 0.01 2.81; H3 1.19 -0.06 3.16; O4 -0.75 0.10 3.65; H5 -1.94 0.56 3.31; Cl6 -3.22 1.23 3.08; Mo(s) -1.26 -0.01 -0.28; Mo(s) 1.44 -0.13 -0.16; Cl(l) 2.90 -1.10 1.71; Cl(l) -5.79 1.22 1.33; Cl(l) -1.39 -2.80 1.84"}}, "notes": ["HCl* is bound differently on the clean face (Cl to 1 Mo), so the two faces' values are of unlike states."], "doubts": ["Some of these results are doubtful; see the notes after them."], "notes_on_the_results": {"doubts": ["In rev-vdW-DF2 1 of 6 starts of HCl* didn't stay as they were. The lowest of those bonded to a spectator, or changed or pushed off one, 0.01 eV below the given state, which may be short-lived.", "In rev-vdW-DF2 4 of 5 starts of HCl* on the clean face didn't stay as they were. The lowest of those became Cl* + H*, 2.54 eV below the given state, which may be short-lived."]}, "run_times": ["a search for a fragment's layers with the learned potential PET-MAD (80 atoms): 1,005 s on 16 vCPUs (AMD EPYC).", "anneals by molecular dynamics, and relaxations with a learned potential, and not DFT (73 atoms): 76 s on one shared H100.", "relaxations with a learned potential, and not DFT (73 atoms): 2 s on one shared H100.", "rev-vdW-DF2 relaxation of a slab in our DFT code, 5 runs (73 atoms): 45 to 140 s each on 16 vCPUs (AMD EPYC, Intel Xeon).", "rev-vdW-DF2 single point on a slab in our DFT code, with a search for lower electronic states, 4 runs (73 to 79 atoms): 20 to 325 s each on 16 vCPUs (AMD EPYC).", "a search for a fragment's poses with the learned potential PET-MAD (69 atoms): 295 s on 16 vCPUs (AMD EPYC).", "a search for a step's saddles with the learned potential PET-MAD, 3 runs (70 to 79 atoms): 1,002 to 1,748 s each on 16 vCPUs (AMD EPYC, Intel Xeon).", "a search for a fragment's poses among spectators with the learned potential PET-MAD (78 atoms): 652 s on 16 vCPUs (Intel Xeon).", "rev-vdW-DF2 search for a saddle and its ends in our DFT code, with the learned potential PET-MAD choosing the steps, 2 runs (79 atoms): 1,588 to 3,584 s each on 16 vCPUs (Intel Xeon).", "r²SCAN+rVV10 single point on a slab in our DFT code, with a search for lower electronic states, 2 runs (73 to 79 atoms): 122 to 151 s each on 16 vCPUs (AMD EPYC).", "optB88-vdW single point on a slab in our DFT code, with a search for lower electronic states, 2 runs (73 to 79 atoms): 48 to 54 s each on 16 vCPUs (AMD EPYC).", "RPBE single point on a slab in our DFT code, with a search for lower electronic states, 2 runs (73 to 79 atoms): 36 to 73 s each on 16 vCPUs (AMD EPYC).", "rev-vdW-DF2 force constants of an adsorbate by finite differences in our DFT code (79 atoms): 1,109 s on 16 vCPUs (AMD EPYC)."]}